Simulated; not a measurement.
{"formula": "SiC", "crystal": "3C-SiC", "space_group": "F-43m", "property": "how much a point defect lowers the lattice thermal conductivity", "of": {"defect": "Fe on Si's site", "site": "4a (0, 0, 0)", "charge": 2, "unpaired_electrons": 2, "guest's_distance_from_that_site_in_r²SCAN_Å": 0.0, "masses_amu": {"Fe": 55.8, "Si": 28.1}, "1e20_per_cm3_as_percent_of_the_atoms": 0.1}, "series": ["Defects on Si's site in 3C-SiC, at a charge of +2, as scatterers of heat", "Fe on Si's site in 3C-SiC, at each charge, as a scatterer of heat", "Fe on Si's site in different crystals, at a charge of +2, as a scatterer of heat"], "method": {"programs": "VASP 6.6.1 for the forces, phono3py 4.13 for three-phonon scattering and the Boltzmann equation, FourPhonon 1.3 for four-phonon scattering, and our own scripts for the sum over the three lowest branches, isotope scattering (by Tamura's formula), relaxations, force constants and T-matrix", "steps": ["The defect's spin and starting structure were taken from a separate search of ours in VASP, among several structures. By that search's energies in r²SCAN, set against HSE06's band edges, this is its stable charge for Fermi levels from 0 to 0.42 eV above the valence-band top, in a gap of 2.23 eV.", "It was relaxed in r²SCAN in supercells of 64 and 216 sites, and from r²SCAN's structure in HSE06 and in PBEsol in 64, each at that method's own lattice constants, in a uniform background charge, with its spin held. Since one k-point can distort a defect in the small supercell, r²SCAN relaxed it there with 4 symmetric ones, and the force that one alone then leaves was taken out of the other two methods' relaxations. Its distances and stretching constants are given for the large supercell in r²SCAN, and for the small one in the other two. ", "In each of those, force constants were calculated for the guest and its first neighbours, and for any far-moved or spin-bearing atoms and their neighbours, by moves of ±0.02 Å, with symmetry used for equivalent atoms. In r²SCAN's small supercell that was done for the nearest 17 atoms, out to about the second neighbours, and every method takes the outer ones' part from there. HSE06 and PBEsol take the change from the small supercell to the large one from r²SCAN. Further out, to about 8 Å, the change in the force constants comes from the defect's strain and the pure crystal's third-order constants.", "Each phonon's rate of scattering is the T-matrix's, which holds to all orders for one defect in an endless crystal (after Mingo and others, 2010). It's averaged over the defect's orientations, multiplied by the concentration, and added to the phonon's other rates. A rate that is given for a frequency is a weighted mean over the phonons within about 12% of it, each scaled to it as the fourth power (or within about 20% and as the square, for the pure crystal's). So near a sharp resonance it can be far from the rate at that very frequency. Mass and bonds interfere, so their separate parts don't add up to the whole. A resonance here is a frequency at which one scattering channel's phase shift rises through an odd multiple of π/2, where that channel scatters as strongly as it can. It may be sharp or very broad, and is counted only if the shift goes on by at least 0.1π before it falls back. The shifts are found with the crystal's spectrum smoothed over about 0.2% of its highest frequency, so a resonance that needs a sharper feature of that spectrum, such as a flat band's edge, isn't counted. In 200 tests on coarser grids of frequencies and wavevectors, 96% gave the same result within 3%. In the others the lowest resonance moved by up to 60%, or was found on only one grid.", "The pure crystal was relaxed in each method, at 0 K and with no thermal expansion. HSE06's was relaxed in r²SCAN with the hybrid's change in the forces and stress added, as found in a supercell of 64 atoms.", "Its harmonic force constants come from moving each atom by ±0.02 Å, in r²SCAN in a supercell of 216 atoms. HSE06's and PBEsol's are those, plus the method's own difference from r²SCAN in 64 atoms. Each supercell has one k-point, away from Γ, and a cutoff of 420 eV. The dipoles' long-range part has VASP's Born charges in PBEsol, and the electronic permittivity in r²SCAN from our DFT code. It's multiplied by 1.02 in HSE06 and 0.92 in PBEsol, as fitted to their distant force constants.", "Its third- and fourth-order constants were fitted to the forces in small, randomly shaken supercells, in r²SCAN and in PBEsol. HSE06 has no fit of its own. It takes r²SCAN's, with the third order multiplied by 1.02, the ratio of the two methods' cubic forces in one shaken supercell.", "The conductivity is the lattice's alone, with three-phonon, four-phonon and natural isotope scattering, and is a mean over directions unless one is named. Relaxation times were summed over a mesh of 29,791 wavevectors, except in the three lowest branches, which our own script summed over 6,000 distinct ones that crowd towards Γ. There the three- and four-phonon rates are interpolated, with the three-phonon ones near Γ calculated on meshes two and four times as fine. For longer waves than were calculated, both are taken to fall as the square of the frequency. What the full solution of the Boltzmann equation adds to the relaxation times' result was taken from a mesh of 9,261 wavevectors, and the tunnelling between branches was added."], "known_error": "This method missed our pass mark against measurements at 300 K. For 11 impurities that give few free carriers, r²SCAN's added thermal resistivity is typically off by a factor of 1.6, either way, where the mark was 1.5. The worst three are off by 2.5 to 3, and the conductivity itself typically by 22%. Of 21 pairs of their samples that differ clearly, 15 are in the right order. A twelfth impurity gave no result. It's much worse for dopants that give free carriers. For five in Si, 3C-SiC and GaN, the measured added resistivity is typically four times r²SCAN's, and can be far more, probably because the carriers' own scattering is left out. So these values aren't those of a crystal with that many free carriers. The change in the force constants is cut off beyond the nearest atoms, in every method alike. Against r²SCAN's own forces for a frozen sound wave, on ten dopants, that put the bonds' part of the scattering off by about 10% in the middle of the acoustic band, and by a typical factor of 1.5 (2.7 at worst) at the lowest frequencies tested, either way. Against published calculations of 12 defects, r²SCAN's added resistivity is within 40% for nine. For three shallow dopants it's about two to four times smaller than theirs, which we haven't explained."}, "results": {"r²SCAN": {"mean_conductivity_at_300_K_without_free_carriers_W_per_m_K": {"pure": 477, "1e17 per cm³": 476, "1e18 per cm³": 467, "1e19 per cm³": 404, "1e20 per cm³": 241, "1e21 per cm³": 100}, "defects_per_cm3_that_lower_it_by": {"a tenth": 5.6e+18, "half": 1e+20}, "with_1e20_defects_per_cm3": {"fall_at_300_K_percent": 50, "added_thermal_resistivity_at_300_K_m_K_per_kW": 2.1, "conductivity_at_300_K_with_part_of_the_scattering_W_per_m_K": {"the change of mass alone": 297, "the change of the bonds alone": 322}, "other_conductivities_W_per_m_K": {"at 200 K": {"pure": 921, "with_defects": 378}, "at 400 K": {"pure": 317, "with_defects": 182}, "at 600 K": {"pure": 190, "with_defects": 126}, "with boundaries that limit free paths to 20 nm, at 300 K": {"pure": 37.9, "with_defects": 29.3}, "with boundaries that limit free paths to 100 nm, at 300 K": {"pure": 115, "with_defects": 64.1}, "with boundaries that limit free paths to 1000 nm, at 300 K": {"pure": 282, "with_defects": 121}}, "below_which_half_of_the_heat_is_carried_by_relaxation_times_at_300_K": {"frequency_THz": {"pure": 5.7}, "free_path_nm": {"pure": 470}}, "mean_scattering_rates_of_phonons_at_300_K_per_ns": {"2 THz": {"by_the_defects": 0.18, "by_their_mass_alone": 0.07, "by_their_bonds_alone": 0.11, "in_the_pure_crystal": 1.9}, "3 THz": {"by_the_defects": 1.0, "by_their_mass_alone": 0.42, "by_their_bonds_alone": 0.57, "in_the_pure_crystal": 9.2}, "4 THz": {"by_the_defects": 4.0, "by_their_mass_alone": 1.7, "by_their_bonds_alone": 1.8, "in_the_pure_crystal": 8.1}, "6 THz": {"by_the_defects": 76, "by_their_mass_alone": 21, "by_their_bonds_alone": 8.4, "in_the_pure_crystal": 25}, "8 THz": {"by_the_defects": 130, "by_their_mass_alone": 100, "by_their_bonds_alone": 34, "in_the_pure_crystal": 28}, "12 THz": {"by_the_defects": 88, "by_their_mass_alone": 41, "by_their_bonds_alone": 60, "in_the_pure_crystal": 100}}}, "lowest_resonance": {"frequency_THz": 7.2}, "the_guest's_neighbours": [{"to": "4 C", "distance_Å": 1.89, "stretching_constant_eV_per_Å2": 9.2}], "Si's_neighbours_in_the_pure_crystal": [{"to": "4 C", "distance_Å": 1.89, "stretching_constant_eV_per_Å2": 10.0}], "principal_stiffnesses_against_moving_that_atom_alone_eV_per_Å2": {"Fe": [21.9, 21.9, 21.9], "Si in the pure crystal": [26.3, 26.3, 26.3]}}, "HSE06": {"mean_conductivity_at_300_K_without_free_carriers_W_per_m_K": {"pure": 517, "1e17 per cm³": 516, "1e18 per cm³": 503, "1e19 per cm³": 422, "1e20 per cm³": 235, "1e21 per cm³": 90.8}, "defects_per_cm3_that_lower_it_by": {"a tenth": 4.3e+18, "half": 7.5e+19}, "with_1e20_defects_per_cm3": {"fall_at_300_K_percent": 55, "added_thermal_resistivity_at_300_K_m_K_per_kW": 2.3, "conductivity_at_300_K_with_part_of_the_scattering_W_per_m_K": {"the change of mass alone": 316, "the change of the bonds alone": 300}, "other_conductivities_W_per_m_K": {"at 200 K": {"pure": 986, "with_defects": 356}, "at 400 K": {"pure": 344, "with_defects": 180}, "at 600 K": {"pure": 207, "with_defects": 127}, "with boundaries that limit free paths to 20 nm, at 300 K": {"pure": 39.1, "with_defects": 29.6}, "with boundaries that limit free paths to 100 nm, at 300 K": {"pure": 121, "with_defects": 64.0}, "with boundaries that limit free paths to 1000 nm, at 300 K": {"pure": 305, "with_defects": 117}}, "below_which_half_of_the_heat_is_carried_by_relaxation_times_at_300_K": {"frequency_THz": {"pure": 5.8}, "free_path_nm": {"pure": 510}}, "mean_scattering_rates_of_phonons_at_300_K_per_ns": {"2 THz": {"by_the_defects": 0.24, "by_their_mass_alone": 0.07, "by_their_bonds_alone": 0.16, "in_the_pure_crystal": 1.9}, "3 THz": {"by_the_defects": 1.4, "by_their_mass_alone": 0.42, "by_their_bonds_alone": 0.86, "in_the_pure_crystal": 8.5}, "4 THz": {"by_the_defects": 5.9, "by_their_mass_alone": 1.7, "by_their_bonds_alone": 2.8, "in_the_pure_crystal": 7.4}, "6 THz": {"by_the_defects": 180, "by_their_mass_alone": 21, "by_their_bonds_alone": 15, "in_the_pure_crystal": 22}, "8 THz": {"by_the_defects": 120, "by_their_mass_alone": 96, "by_their_bonds_alone": 85, "in_the_pure_crystal": 28}, "12 THz": {"by_the_defects": 94, "by_their_mass_alone": 41, "by_their_bonds_alone": 67, "in_the_pure_crystal": 91}}}, "lowest_resonance": {"frequency_THz": 6.6}, "the_guest's_neighbours": [{"to": "1 C", "distance_Å": 1.91, "stretching_constant_eV_per_Å2": 7.5}, {"to": "3 C", "distance_Å": 1.91, "stretching_constant_eV_per_Å2": 8.0}], "Si's_neighbours_in_the_pure_crystal": [{"to": "4 C", "distance_Å": 1.88, "stretching_constant_eV_per_Å2": 10.5}], "principal_stiffnesses_against_moving_that_atom_alone_eV_per_Å2": {"Fe": [18.9, 18.9, 19.1], "Si in the pure crystal": [27.0, 27.0, 27.0]}}, "PBEsol": {"mean_conductivity_at_300_K_without_free_carriers_W_per_m_K": {"pure": 463, "1e17 per cm³": 462, "1e18 per cm³": 453, "1e19 per cm³": 392, "1e20 per cm³": 227, "1e21 per cm³": 92.4}, "defects_per_cm3_that_lower_it_by": {"a tenth": 5.8e+18, "half": 9.5e+19}, "with_1e20_defects_per_cm3": {"fall_at_300_K_percent": 51, "added_thermal_resistivity_at_300_K_m_K_per_kW": 2.2, "conductivity_at_300_K_with_part_of_the_scattering_W_per_m_K": {"the change of mass alone": 288, "the change of the bonds alone": 304}, "other_conductivities_W_per_m_K": {"at 200 K": {"pure": 892, "with_defects": 356}, "at 400 K": {"pure": 306, "with_defects": 172}, "at 600 K": {"pure": 182, "with_defects": 119}, "with boundaries that limit free paths to 20 nm, at 300 K": {"pure": 37.5, "with_defects": 28.8}, "with boundaries that limit free paths to 100 nm, at 300 K": {"pure": 113, "with_defects": 62.8}, "with boundaries that limit free paths to 1000 nm, at 300 K": {"pure": 279, "with_defects": 119}}, "below_which_half_of_the_heat_is_carried_by_relaxation_times_at_300_K": {"frequency_THz": {"pure": 5.5}, "free_path_nm": {"pure": 510}}, "mean_scattering_rates_of_phonons_at_300_K_per_ns": {"2 THz": {"by_the_defects": 0.23, "by_their_mass_alone": 0.081, "by_their_bonds_alone": 0.14, "in_the_pure_crystal": 2.6}, "3 THz": {"by_the_defects": 1.3, "by_their_mass_alone": 0.5, "by_their_bonds_alone": 0.74, "in_the_pure_crystal": 8.7}, "4 THz": {"by_the_defects": 5.0, "by_their_mass_alone": 2.1, "by_their_bonds_alone": 2.3, "in_the_pure_crystal": 7.2}, "6 THz": {"by_the_defects": 100, "by_their_mass_alone": 30, "by_their_bonds_alone": 11, "in_the_pure_crystal": 25}, "8 THz": {"by_the_defects": 120, "by_their_mass_alone": 83, "by_their_bonds_alone": 41, "in_the_pure_crystal": 32}, "12 THz": {"by_the_defects": 100, "by_their_mass_alone": 37, "by_their_bonds_alone": 70, "in_the_pure_crystal": 100}}}, "lowest_resonance": {"frequency_THz": 6.9}, "the_guest's_neighbours": [{"to": "4 C", "distance_Å": 1.86, "stretching_constant_eV_per_Å2": 10.5}], "Si's_neighbours_in_the_pure_crystal": [{"to": "4 C", "distance_Å": 1.89, "stretching_constant_eV_per_Å2": 10.1}], "principal_stiffnesses_against_moving_that_atom_alone_eV_per_Å2": {"Fe": [23.1, 23.1, 23.4], "Si in the pure crystal": [25.2, 25.2, 25.2]}}}, "agreement": "At 300 K, 1e20 of these defects per cm³ lower the mean conductivity by 50% in r²SCAN, 55% in HSE06 and 51% in PBEsol. So the methods agree closely on the added resistivity, whose largest value is 1.13 times the smallest. Beside that of the Si that it replaces, the guest's mean stiffness is 17% lower in r²SCAN, 30% lower in HSE06 and 8% lower in PBEsol. In every method the changes of mass and of the bonds scatter about equally. The lowest resonance is at 7.2 THz in r²SCAN, 6.6 THz in HSE06 and 6.9 THz in PBEsol.", "structure": {"host": {"cell_in_Å": {"r²SCAN": {"a": 4.354}, "HSE06": {"a": 4.344}, "PBEsol": {"a": 4.358}}, "sites_in_r²SCAN": [["Si", "4a", 0.0, 0.0, 0.0], ["C", "4c", 0.25, 0.25, 0.25]], "starting_structure": "a measured one from the Crystallography Open Database"}, "the_guest's_place_in_r²SCAN_as_fractions_of_the_cell": [0.001, 0.001, 0.999], "nearby_atoms_in_r²SCAN_in_Å_from_the_guest_with_x_along_a_and_y_in_the_plane_of_a_and_b": [["Fe", 0.0, 0.0, 0.0], ["C", 1.09, 1.09, 1.1], ["C", -1.09, -1.09, 1.09], ["C", -1.1, 1.09, -1.09], ["C", 1.09, -1.1, -1.09], ["Si", 2.19, 2.19, -0.03], ["Si", -2.2, -0.04, -2.19], ["Si", 0.03, 2.19, -2.19], ["Si", 2.19, -0.04, 2.2], ["Si", 2.19, -2.2, 0.04], ["Si", -0.04, -2.2, -2.19], ["Si", 2.19, 0.03, -2.19], ["Si", -2.2, 2.19, 0.04], ["Si", -0.04, 2.19, 2.2], ["Si", -2.2, -2.2, -0.03], ["Si", 0.03, -2.2, 2.2], ["Si", -2.2, 0.03, 2.2]]}, "notes": {"on all the methods": ["These values are for this defect alone, spread at random, with no clusters or precipitates. The higher concentrations may be far more than the crystal can dissolve.", "A charged defect comes with free carriers or with other defects that balance its charge, and their own scattering is left out, as is any heat that carriers conduct. For a shallow dopant, the free carriers can scatter more than the dopant does.", "The charge's pull on the ions is included only within the supercell. In 16 tests in r²SCAN, carrying it on to 11 Å by Coulomb's law typically raised the added resistivity by about 10% (from −4 to +21%), so it's probably a little low here, unless other charges screen that pull. The rates at the lowest frequencies typically rose by half, and at most nearly threefold, while some others fell. In 56 more tests it moved the lowest resonance by over 10% in about a tenth, and at most by a factor of two.", "Scattering by the defect's spin, or by its hopping between equivalent distortions, is left out.", "Spin–orbit coupling is left out.", "In r²SCAN, the added resistivity at 1e20 per cm³ changes by 4.4% without the finest mesh of wavevectors, by relaxation times, and by 4.8% if the second neighbours' own force constants come from the strain alone.", "In the small supercell, one k-point leaves a force of up to 0.22 eV/Å in r²SCAN on the structure that was relaxed with several. So the defect feels its periodic images strongly there, and the other methods' differences from r²SCAN are less sure.", "The pure crystal's own force constants and scattering rates were calculated once beforehand, in 93 core-hours, which the runs below leave out.", "VASP prints its BRMIX warning once in a charged cell's first, rough run, since that starts from neutral atoms' density. That one is harmless."], "on HSE06": ["Left free, it lost some of the symmetry of r²SCAN's structure in the small supercell, but gained only 2 meV by that. The single k-point lacks that symmetry too and is the likely cause, so it was relaxed again with the symmetry held, and that is the structure used. "], "on PBEsol": ["Left free, it lost some of the symmetry of r²SCAN's structure in the small supercell, but gained only 2 meV by that. The single k-point lacks that symmetry too and is the likely cause, so it was relaxed again with the symmetry held, and that is the structure used. "]}, "run_times": ["r²SCAN relaxation in VASP, 2 runs (64 to 216 atoms): 854 to 2,328 s each on 32 vCPUs (AMD EPYC).", "r²SCAN relaxation in VASP (64 atoms): 103 s on 16 vCPUs (AMD EPYC).", "r²SCAN force constants in VASP (64 atoms): 885 s on 16 vCPUs (AMD EPYC).", "the change in the force constants, and the supercell's stability, 4 runs: 2 s each on 4 vCPUs (AMD EPYC, Intel Xeon).", "r²SCAN force constants in VASP, 2 runs (216 atoms): 2,555 to 4,130 s each on 32 vCPUs (AMD EPYC, Intel Xeon).", "the T-matrix, and the Boltzmann equation in phono3py, 3 runs: 325 to 372 s each on 16 vCPUs (AMD EPYC, Intel Xeon).", "the scattering's phase shifts, for any resonances, 3 runs: 70 to 83 s each on 16 vCPUs (AMD EPYC, Intel Xeon).", "HSE06 relaxation in VASP, 2 runs (64 atoms): 1,174 to 1,205 s each on 16 vCPUs (AMD EPYC).", "HSE06 single point, with the orbitals' phases, in VASP (64 atoms): 725 s on 16 vCPUs (Intel Xeon).", "HSE06 force constants in VASP (64 atoms): 5,885 s on 16 vCPUs (AMD EPYC).", "PBEsol relaxation in VASP, 2 runs (64 atoms): 162 to 265 s each on 16 vCPUs (AMD EPYC, Intel Xeon).", "PBEsol force constants in VASP (64 atoms): 536 s on 16 vCPUs (Intel Xeon)."]}